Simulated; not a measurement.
{"formula": "Y6MnSb2", "space_group": "P-62m", "property": "Bader charges", "method": {"name": "r²SCAN+rVV10, with Bader's analysis of the density", "program": "our DFT code", "known_error": "In our tests on over 100 crystals, our DFT code's and VASP's mean charges of an element differed by 0.01 e in the median, and by about 0.3 e at most, in perchlorates, where our DFT code's match a calculation with all the electrons."}, "notes": ["Sites are numbered by element in the order of the structure's list, and are given only where an element's atoms differ by 0.05 e or more.", "A Bader charge is not an oxidation state: in a salt it's usually smaller, and in an alloy it also counts how the atoms share the space.", "Our own script averages the atoms' charges, and gives any maximum of the density on a bond between two like atoms of a non-metal or metalloid to those atoms.", "Electrons between the atoms, as in an electride, count as an atom's unless the density has a maximum there.", "The values leave out spin–orbit coupling.", "The remaining notes are on the crystal's structure and ground state.", "r²SCAN+rVV10 can give a metal moments that are too large, or that the real one lacks, and can choose the wrong order."], "values": {"mean_charges_e": {"Y": 1.21, "Mn": -2.87, "Sb": -2.19}, "charges_of_unlike_sites_e": {"Y1": 1.29, "Y2": 1.13}, "mean_basin_volumes_Å3": {"Y": 20.7, "Mn": 40.1, "Sb": 43.3}}, "structure": {"cell": {"a": 8.151, "c": 4.367}, "sites": [["Y", "3f", 0.4065, 0, 0], ["Y", "3g", 0.7585, 0, 0.5], ["Mn", "1a", 0, 0, 0], ["Sb", "2d", "1/3", "2/3", 0.5]], "relaxed_in": "r²SCAN+rVV10", "starting_structure": "a calculated one from the Open Quantum Materials Database"}, "ground_state": {"method": "r²SCAN+rVV10", "program": "our DFT code", "energy_above_hull_meV_per_atom": 0, "magnetic_order": "ferrimagnetic"}, "run_times": {"this_property": ["Our DFT code, r²SCAN+rVV10 single point with Bader charges (9 atoms, 396 k-points, spin-polarised): 40 s on 16 vCPUs (AMD EPYC)."]}}